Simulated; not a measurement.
{"formula": "CuMnTeO6", "space_group": "P4_2nm", "property": "magnetic ground state among collinear orders", "method": {"name": "r²SCAN+U (U = 1.7 eV on Mn)", "program": "dft", "known_error": "On oxides and halides with a U in our tests, it told rightly whether a magnet has a net moment or is an antiferromagnet in 158 of 184, missed measured ordered moments by 0.3 μB on average, and gave an order to 10 of 11 that really have none. Its competing phases and elements may have used one too. Put on one zero, their energies agreed within 0.13 meV per atom in nine of ten, but about one magnetic run in fifty ended in another state."}, "notes": ["The moments are spins alone, and a site's is that within a sphere whose radius is about 0.4 of its atom's shortest bond.", "A label such as O1 counts that element's sites, in the structure's order.", "The values with spin–orbit coupling rest on a further run, with no atom moved and the spins started along c. All the others leave it out.", "The polarisation is averaged over about 0.1 eV."], "caution": "Some of these results are doubtful; see the notes after them.", "structure": {"cell": {"a": 4.563, "c": 8.983}, "sites": [["Cu", "2a", 0, 0, 0], ["Mn", "2a", 0, 0, 0.3326], ["Te", "2a", 0, 0, 0.6677], ["O", "4c", 0.1889, 0.1889, 0.4995], ["O", "4c", 0.1977, 0.1977, 0.8291], ["O", "4c", 0.1979, 0.1979, 0.1709]], "relaxed_in": "r²SCAN+U (U = 1.7 eV on Mn)", "starting_structure": "a calculated one from the Alexandria database"}, "values": {"magnetic_order": "ferrimagnetic", "kind_of_order_is_decided_in_this_method": true, "net_moment_μB_per_formula_unit": 2.0, "magnetisation_T": 0.25, "site_moments_μB": {"Cu": -0.85, "Mn": 2.99, "O1": -0.1, "O2": -0.11, "O3": -0.09}, "spin_polarisation_at_fermi_level_percent": 100, "whole_band_gap_of_the_insulating_spin_eV": 2.24, "with_spin_orbit": {"sizes_of_spin_moments_μB": {"Cu": 0.85, "Mn": 2.99}, "net_spin_moment_μB_per_formula_unit": 2.0}, "without_it_on_the_same_k_points": {"sizes_of_spin_moments_μB": {"Cu": 0.86, "Mn": 2.99}, "net_spin_moment_μB_per_formula_unit": 2.0}, "list_of_orders": [{"order": "the ground state's order (spins opposed in all of the Cu–Mn pairs at 2.94 Å, all at 3.58 Å and none of the Cu–Cu pairs at 5.50 Å)", "energy_meV_per_magnetic_atom": -67}, {"order": "spins opposed in none of the Cu–Mn pairs at 2.94 Å, half at 3.58 Å and half of the Cu–Cu pairs at 5.50 Å", "energy_meV_per_magnetic_atom": -39}, {"order": "spins opposed in half of the Cu–Mn pairs at 2.94 Å, half at 3.58 Å and none of the Cu–Cu pairs at 5.50 Å", "energy_meV_per_magnetic_atom": -32}, {"order": "parallel spins", "energy_meV_per_magnetic_atom": 0}]}, "ground_state": {"method": "r²SCAN+U", "program": "dft", "energy_above_hull_meV_per_atom": 0}, "notes_on_the_results": {"notes": ["By their coarse meshes of k-points, the list's energies can be several meV off.", "Spins are opposed in all of the Cu–Mn pairs at 2.99 Å and in all at 3.56 Å.", "This is the lowest state found from 15 collinear starts. The list's distances and energies, per Cu or Mn atom, are from rougher runs with fewer k-points, on the structure relaxed from parallel spins. With the two compared states relaxed and with the full k-points, this state lies 82 meV per Cu or Mn atom below parallel spins. The list leaves out further states, from −28 up.", "The electrons with a U may settle in several states, and this is the lowest that a search found in this cell.", "It is a half-metal, with its gap in the minority spin.", "The crystal comes out as a metal with its U, which suits insulators: a U favours moments, and an order of charges or orbitals that would open a gap can be missed."]}}